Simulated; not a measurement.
{"formula": "RbCrSnO4", "space_group": "Pm", "property": "magnetocrystalline anisotropy and orbital moments", "method": {"name": "r²SCAN with spin–orbit coupling, in the projected form, by second variation", "program": "dft", "known_error": "On insulators with first-row d³ or high-spin d⁵ ions in our tests, it missed the measured anisotropy by up to 0.35 meV per magnetic atom. On eight of those in the DFT code, second variation missed by up to 0.13 meV, which was half of that crystal's measured value, and gave the wrong sign for one with a tiny anisotropy. r²SCAN has no unique form for spins that can tilt. On 60 random magnets with small cells, in the DFT code but with older PAW data and coarser k-meshes, the spin–orbit part in its multicollinear form, which we trust less, differed from the projected form's by a median of 21%, and had the other sign for 6. In the projected form, second variation came within 10% of self-consistent runs for 56 of the 58 of those that had both."}, "notes": ["Spin–orbit coupling is added to the collinear state by second variation. In r²SCAN the spin moments within atomic spheres are Cr ±2.46 μB. This calculation leaves out the U, so its moments and gap differ from the ground state's. Without spin–orbit coupling, and on a rough k-mesh, the gap is about 2.6 eV.", "The anisotropy is for 0 K, and includes the dipolar energy. We haven't tested the orbital moments against measurements.", "The remaining notes are on the crystal's structure and ground state.", "In our tests on oxides, the gap in r²SCAN with a U missed measured ones by 0.5 eV on average, and was about as often too wide as too narrow.", "r²SCAN+U can choose the wrong magnetic order, or give one to a crystal that really has none."], "values": {"anisotropy_constant_MJ_per_m3": 0.09, "anisotropy_energy_meV_per_magnetic_atom": 0.061, "easy_axis": "[0.32 0 1]", "hard_axis": "a", "direction_is_clear_of_the_known_error": false, "orbital_moments_μB": {"spins along [0.32 0 1]": {"Cr": -0.026}, "spins along b": {"Cr": -0.022}}}, "structure": {"cell": {"a": 5.263, "b": 3.136, "c": 6.828, "beta": 104.09}, "sites": [["Rb", "1a", 0, 0, 0], ["Cr", "1a", 0.1417, 0, 0.507], ["Sn", "1b", 0.6367, 0.5, 0.4932], ["O", "1a", 0.5216, 0, 0.6562], ["O", "1a", 0.7659, 0, 0.3404], ["O", "1b", 0.0254, 0.5, 0.6542], ["O", "1b", 0.2458, 0.5, 0.3501]], "relaxed_in": "r²SCAN+U (U = 1 eV on Cr)", "starting_structure": "a calculated one, made by putting other elements into a structure from the Materials Project or the Crystallography Open Database and relaxing it with the learned potential PET-OMat"}, "ground_state": {"method": "r²SCAN+U", "program": "dft", "energy_above_hull_meV_per_atom": 4, "magnetic_order": "antiferromagnetic"}, "notes_on_the_results": {"notes": ["In the calculated order, spins are parallel out to 3.14 Å, and opposed in all of the Cr–Cr pairs at 5.26 Å and in all at 6.13 Å. The real crystal's pattern can be another.", "The easiest direction comes out as [0.32 0 1]. Spins along b cost 0.061 meV per magnetic atom more, and along a, the hardest, 0.093. The barrier between the first two is K = 0.090 MJ/m³. In our tests on insulators semilocal functionals have missed by as much as this K, so which direction is easiest is in some doubt.", "In meV per magnetic atom, the energy along b less that along [0.32 0 1] is made of +0.109 from spin–orbit coupling in second variation and −0.047 from the dipolar fields between the atoms (without a sample's shape). Half the change in each element's spin–orbit energy is Rb +0.000, Cr +0.108, Sn −0.002, O +0.003. That splits what two elements cause together equally between them, and would add up to the first part if second order were exact.", "Orbital moments are means over a site's atoms, projected on orthogonalised (Löwdin) atomic orbitals, in second variation, and positive where parallel to the atom's spin.", "The dipolar part is summed over the spin density of the run without spin–orbit coupling. It leaves out each atom's field on itself, taking an atom to be all the points that lie nearest to it. With touching spheres as the atoms, it would be −0.039 meV per magnetic atom, in place of −0.047.", "In its projected form, r²SCAN sees the spin density only along the direction that is being tested, so a tilt of the spins away from that direction has no exchange field.", "The finest k-mesh has 384 points, with a smearing of 0.05 eV. The directions are compared by their free energies at that smearing. The PAW data and the cutoff, of 594 eV, are the defaults of the DFT code."]}, "run_times": {"this_property": ["r²SCAN single point (14 atoms, 48 k-points, spin-polarised): 18 s on 4 vCPUs (Intel Xeon).", "NumPy and SciPy, dipolar sum over the spin density: 7 s on 4 vCPUs (Intel Xeon).", "r²SCAN single point with force-theorem magnetic anisotropy, continued from the converged state, 2 runs (14 atoms, 48 k-points, spin-polarised): 74 s and 4.2 min (384-point k-mesh for the non-self-consistent bands) on 4 vCPUs (Intel Xeon).", "Together these used 23 vCPU-minutes."]}}